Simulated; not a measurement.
{"formula": "CaZnGe2O6", "space_group": "C2/c", "property": "surface energy and band edges", "of": {"face": "(1 1 -1)", "termination": "Ge, with O at 0.25 Å beneath it as cut"}, "method": {"name": "r²SCAN on a slab, with HSE06 for the band edges that are marked so", "program": "dft", "known_error": "In our tests on ten faces, ionisation energies were on average 0.4 eV off in HSE06 and 0.8 in r²SCAN, and up to 1.1 and 1.7 too low (MgO), and seven faces' affinities 0.3 and 0.4 eV off on average, and up to 0.9 and 1.2; the surface energy is untested."}, "notes": ["The band edges are the crystal's own, and leave out the face's states in the gap.", "The cut breaks 7.6 Zn–O (2.07 to 2.09 Å), 3.8 Ca–O (2.62 Å) and 3.8 Ge–O (1.79 Å) bonds per nm², for the two new faces together.", "The slab is bare and stoichiometric. A learned potential (PET-OMat) chose its cut and starting positions, from which r²SCAN relaxed it, with its middle held. A reconstruction may have been missed.", "The remaining notes are on the crystal's structure and ground state.", "The gap in r²SCAN is typically 20 to 30% too narrow, by our tests."], "structure": {"cell": {"a": 10.173, "b": 8.958, "c": 5.434, "beta": 105.26}, "sites": [["Ca", "4e", 0, 0.1956, 0.25], ["Zn", "4e", 0, 0.5916, 0.25], ["Ge", "8f", 0.2157, 0.0986, 0.7732], ["O", "8f", 0.1085, 0.4076, 0.1343], ["O", "8f", 0.1372, 0.2631, 0.6564], ["O", "8f", 0.1413, 0.0294, 0.0153]], "relaxed_in": "r²SCAN", "starting_structure": "a measured one from the Crystallography Open Database", "slab": {"atoms": 100, "thickness_A": 22.6, "surface_cell": {"a": 6.78, "b": 7.8, "gamma": 91.6}}}, "values": {"surface_energy_J_per_m2": 1.01, "ionisation_energy_eV": 7.16, "electron_affinity_eV": 3.87, "ionisation_energy_hse06_eV": 8.01, "electron_affinity_hse06_eV": 3.51, "gap_at_face_eV": 3.13, "filled_surface_states_above_valence_top_eV": 0.16, "tensile_surface_stress_averaged_over_directions_N_per_m": -0.7, "outer_atoms_move_out_from_slab_middle_A": {"Ge": -0.92}}, "ground_state": {"method": "r²SCAN", "program": "dft", "energy_above_hull_meV_per_atom": 10, "magnetic_order": "none"}, "notes_on_the_results": {"notes": ["Relaxing forms new Ge–O bonds of 1.90 Å in place of severed ones."]}, "run_times": {"this_property": ["The learned potential PET-OMat, first guess at the structure, which DFT may not use (20 atoms): 12 s on 4 vCPUs (AMD EPYC).", "The learned potential PET-OMat, screening and relaxations of candidate slabs, 4 runs: from 2.5 min (at most 128 atoms, 1 face) to 15 min (at most 128 atoms, 15 faces) on 16 vCPUs (AMD EPYC), summing to 26 min.", "r²SCAN relaxation in a fixed cell, 8 runs (cell with vacuum): from 17 s (40 atoms, 9 k-points, 6 steps) to 60 s (100 atoms, 9 k-points, 6 steps) on 16 vCPUs (AMD EPYC), summing to 4.1 min.", "r²SCAN single point, 10 runs (cell with vacuum): from 15 s (40 atoms, 12 k-points) to 42 s (100 atoms, 8 k-points) on 16 vCPUs (AMD EPYC), summing to 4.0 min.", "r²SCAN single point, 5 runs: from 10 s (20 atoms, 48 k-points) to 28 s (40 atoms, 6 k-points, cell with vacuum) on 4 vCPUs (AMD EPYC), summing to 87 s.", "r²SCAN single point with band energies, 4 runs (cell with vacuum): from 57 s (60 atoms, 12 k-points, bands at 29 k-points) to 1.7 min (100 atoms, 9 k-points, bands at 20 k-points) on 16 vCPUs (AMD EPYC), summing to 5.3 min.", "r²SCAN single point with band energies, 2 runs (20 atoms, bands at 1 k-point): 8 s (30 k-points) and 13 s (36 k-points) on 4 vCPUs (AMD EPYC).", "HSE06 single point with band energies (20 atoms, 30 k-points, bands at 1 k-point): 22 s on 16 vCPUs (AMD EPYC).", "HSE06 single point, 4 runs (cell with vacuum): from 2.9 min (40 atoms, 6 k-points) to 16 min (60 atoms, 6 k-points) on 16 vCPUs (AMD EPYC), summing to 35 min.", "Together these used 20 vCPU-hours.", "These runs were for 4 cuts of its faces together."]}}